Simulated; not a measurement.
{"formula": "ZrGe", "space_group": "Pnma", "property": "barrier to an atom's migration", "of": {"atom": "Ge", "mechanism": "interstitial", "path": "the easiest"}, "method": {"name": "r²SCAN in a supercell, on paths from nudged elastic bands in the learned potential PET-MAD", "program": "The DFT code, with UPET 0.3.1 and ASE 3.30 for the paths"}, "notes": ["The barrier is the least energy, above the lowest form of one isolated interstitial, at which the hops that were found join into an endless path. The energy to make the interstitial, its binding to other defects, and zero-point motion are left out.", "The supercell has 48 atoms and repeats every 8.9 Å, with the crystal's lattice held. The interstitial is neutral, since the crystal is a metal.", "The potential's own figures and the hops' lengths come from structures that the learned potential PET-MAD relaxed and DFT didn't. The potential was trained on r²SCAN.", "Within one search, any second potential only recalculates the energies, with no atom moved, and its figures aren't given here.", "The search follows a limited number of forms and hops, and can miss a lower path.", "Fixed settings of the search for hops, unless a run says otherwise: BFGS relaxes the defect's forms to 0.015 eV/Å or for 150 steps, whichever comes first. Each hop is first relaxed halfway along, in up to 5 of the roomiest ways past the atoms in between. Only hops that may bear on a barrier, and a few more, get a band, by one of those ways. Another way gets one only if its middle lies below that band's top, so a lower way can be missed. A band starts with 5 to 9 images between its ends, and has springs of 1 eV/Å² and the improved tangent. FIRE moves it to 0.3 eV/Å or for 25 steps, and then, with its top image climbing and looser limits for the others, to 0.04 eV/Å or for 80 steps. A band that passes a resting place is split there. A top image that hasn't settled is then moved on its own, by BFGS. A hop is given up if its ends relax to other places, if over 0.12 eV/Å is left on its top image, or if an atom jumps over 2.2 Å between images. In a larger cell BFGS relaxes each form and saddle to 0.01 eV/Å or for 110 steps, with a saddle kept from moving along its band. Any band still running 120 minutes into the search is stopped, and so is any relaxation at 180 minutes.", "Fixed settings of DFT's correction of a hop: it takes up to 10 quasi-Newton steps, which start from the potential's force constants and move no atom over 0.2 Å. They end once the next is predicted to change the energy by under 0.02 eV, or 0.06 after the last that is allowed, and that change is added. A saddle whose first forces reach 0.15 eV/Å (rms) is also tested by a step off it, if any step is left."], "caution": "Some of these results are doubtful; see the notes after them.", "values": {"barrier_eV": 0.48, "path_crosses_the_crystal": "along a", "hops_calculated_in_DFT": [{"between": "two like interstitial sites", "atoms_move_by_Å": [2.23, 2.21], "saddle_above_the_lowest_form_eV": 0.48}], "neighbours_of_the_atom_that_moves_farthest": {"at_the_limiting_saddle": "4 Zr at 2.48 to 2.82 Å and 2 Ge at 2.50 to 2.55 Å", "nearest_other_atom_there": "Ge at 3.18 Å", "nearest_Zr_there_had_they_not_moved": "2.04 to 2.83 Å"}, "by_the_learned_potential_alone": {"barrier_without_size_correction_eV": null, "energies_along_the_limiting_hop_without_size_correction_eV": [0.0, 0.1, 0.46, 0.56, 0.42, 0.09, 0.0], "limiting_hop_bows_by_Å": 0.4}}, "structure": {"cell": {"a": 7.103, "b": 3.916, "c": 5.408}, "sites": [["Zr", "4c", 0.1773, 0.25, 0.1314], ["Ge", "4c", 0.0476, 0.25, 0.6531]], "relaxed_in": "r²SCAN", "starting_structure": "a calculated one from the Materials Project"}, "ground_state": {"method": "r²SCAN", "program": "dft", "energy_above_hull_meV_per_atom": 0, "magnetic_order": "none"}, "notes_on_the_results": {"notes": ["As the potential relaxes it in this supercell, without DFT, the interstitial is at (0.15, 0.75, 0.03), with 2 Ge at 2.40 Å and 4 Zr at 2.47 to 2.65 Å.", "The barrier isn't corrected for the strain between the defect and its periodic copies, which is often worth 0.1 eV. The potential's correction, from a cell of 288 atoms (17.7 Å), wasn't applied, since its energies shift there against each other by up to 0.22 eV, which is more than strain would explain, so the cell's size may matter more than usual.", "On the potential's interstitial and saddle, r²SCAN found forces of 0.14 eV/Å (rms). Relaxing them in r²SCAN moved atoms by up to 0.20 Å. That took 1 step for the interstitial and 1 step for the saddle.", "Of 11 candidate hops, the potential has a finished band for 6. With no correction for the cell's size, it has the limiting hop's top at 0.56 eV. The lowest hops that this calculation left to the potential are one of 2.96 Å, with its top at 1.18 eV; one in which 2 atoms move, but not in step, by 2.93 and 2.23 Å, at 1.53 eV; one of 3.60 Å, at 1.53 eV. Those with no finished band include one in which 2 atoms move, by 2.93 and 2.21 Å, whose roughly relaxed middle lies at 1.95 eV.", "Joining hops into one network in all three directions takes 1.42 eV, by a calculation that rests partly on structures which only the potential relaxed.", "The potential's own barrier has no value, since the top of a hop that may decide the barrier changes from 0.56 to 0.35 eV between supercells of 48 and 288 atoms. Taken as they stand, its energies give 0.56 eV in this supercell."]}, "run_times": {"this_property": ["The learned potential PET-MAD, relaxations and nudged elastic bands for an interstitial's hops, then single points of the smaller cell in PET-OMat (49 atoms, at least 6 paths, minima and saddles relaxed again with 289 atoms): 7.6 min on 16 vCPUs (AMD EPYC).", "The learned potential PET-MAD, finite-difference Hessian to precondition DFT's steps, 2 runs (49 atoms): 28 s each on 4 vCPUs (AMD EPYC).", "r²SCAN single point, 5 runs (49 atoms, 60 k-points): 56 s to 1.7 min each on 16 vCPUs (AMD EPYC), summing to 6.2 min.", "Together these used 3.7 vCPU-hours."]}}